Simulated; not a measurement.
{"material": "amorphous Hf₂Si₂O₅N₂", "defect": "interstitial O", "method": "These results are calculated by density functional theory, in the hybrid HSE06 unless a key names another functional. The film is modelled by 6 periodic cells, with no surface, which were chosen from 12 for a low energy, a wide gap and few dangling bonds. First the learned potential PET-MAD-S 1.6 quenched them from the melt at about 70 K/ps, with springs to keep hot anions from pairing. r²SCAN then aged each by keeping whichever of over 100 local disturbances lowered it, and r²SCAN+rVV10 relaxed it to zero stress. Plain r²SCAN then relaxed its atoms once more. Each site is a random hollow of a cell. The film only relaxes about the defect, and isn't melted or annealed with it. The search can move the defect by a bond or more, and to another place at each charge. Our plane-wave PAW DFT code relaxed each charge at fixed volume and spin, first in r²SCAN (500 eV) from distorted starts and from the neighbouring charges' structures, and then in HSE06 (450 eV) from the best of those, at Γ. Spin–orbit coupling and zero-point motion are left out. Charged cells have Kumagai and Oba's correction, and vertical levels that of Gake et al., both in our own code, with the film's dielectric constants from perturbation theory in r²SCAN, at Γ in one to three of its cells.", "known_error": "In our tests, mostly on vacancies, H and main-group guests in oxides and nitrides, a site's thermodynamic level in HSE06 moved by 0.05 eV in VASP at the same structures (root mean square), by 0.2 in a cell four times as large, and by 0.2 with 60% more starts, which moved a mean of six sites by 0.1. Most hardly moved, and a few by 1 eV or more. Those starts moved HSE06's vertical levels by 0.4 eV, and formation energies in both HSE06 and r²SCAN by 0.2, apart from two sites in Si₃N₄. Where we compared them, HSE06's gaps of such cells lay from about 1.5 eV under measured ones (SiO₂ and AlN) to about 1 over (Nb₂O₅), so whether a level near an edge is in a real film's gap isn't settled.", "check_against_measurements": "We found no measured level of an identified defect in an amorphous nitride. In HSE06, eleven vertical levels in amorphous oxides were 0.9 eV from measured absorption, photoemission and detrapping energies (root mean square), which misses our bar of 0.6, though an absorption also has the attraction that these leave out. The error in a change was 1.2 eV, against 2.1 for predicting none. HSE06's thermodynamic levels in two silicate glasses failed against redox potentials in melts: under 80% of pairs were in order, and changes were worse than predicting none. A melt compensates each charge and these cells don't, and the errors follow the defect's charge, by about 1 eV for each unit.", "definitions": "A level is the Fermi level at which two relaxed charges are equal in energy, whatever barrier lies between them. A vertical level keeps the atoms of its first charge, and has no attraction between electron and hole. Each method's edges are its own highest filled and lowest empty levels of the same cell with nothing added. They can be tail states, and they and the film's own traps can lie on the miscoordinated atoms that a fast quench leaves. U is the level at which a charge gains an electron less that at which it loses one. It is given only at sites where every carrier is on or beside the defect, so its mean needn't be the difference of the mean levels. A carrier counts as spread if under about half of it lies in a sphere of 15 atoms' volume. So small a cell can't hold a shallow, hydrogen-like state. A state with no unpaired electron is spin-restricted. Each method has its own state of each charge, which is the lowest that it found, except that one with a spread carrier has to be 0.7 eV lower to count, and one with a carrier trapped elsewhere 0.5 eV. Charges that weren't tried can be lower, as the film itself can trap further carriers. A bond is any contact within 0.45 Å of the covalent radii's sum that no third atom bridges at over 80°. Formation energies have the Fermi level at the method's own valence edge, and exchange atoms with O₂ molecules. They leave out what the glass itself gained, where undoing the defect shows a gain. An atom's spin or share is that in its Voronoi cell.", "charges_tried": ["+1", "0", "−1", "−2"], "site": "2 of 6", "place_angstrom": [1.19, 0.6, 6.9], "the_host_cells_atoms_by_number_of_bonds_in_r2scan": {"Hf": {"5": 5, "6": 8, "7": 7}, "N": {"3": 13, "4": 7}, "O": {"2": 19, "3": 27, "4": 4}, "Si": {"4": 20}}, "structure_before_relaxing_made_from_the_r2scan_host": {"lattice_angstrom": [[11.455, 0.449, -0.121], [0.453, 11.034, -0.232], [-0.119, -0.224, 11.105]], "positions_angstrom": {"Hf1": [3.42, 9.98, 8.93], "Hf2": [8.61, 2.33, 2.65], "Hf3": [7.91, 3.06, 6.14], "Hf4": [0.25, 1.92, 4.17], "Hf5": [-0.2, 7.0, 1.95], "Hf6": [10.84, 3.93, 0.81], "Hf7": [9.55, 0.52, 7.88], "Hf8": [0.76, 9.98, 2.59], "Hf9": [3.11, 8.39, 0.63], "Hf10": [9.37, 10.28, 3.95], "Hf11": [5.69, 11.09, 10.83], "Hf12": [2.98, 0.39, 5.94], "Hf13": [1.41, 6.32, 4.52], "Hf14": [5.5, 1.24, 3.21], "Hf15": [6.29, 0.53, 7.94], "Hf16": [3.27, 5.1, 10.76], "Hf17": [2.29, 0.94, 0.86], "Hf18": [9.76, 4.88, 4.41], "Hf19": [0.36, 7.86, 10.0], "Hf20": [6.05, 4.34, 3.21], "N21": [8.46, 10.96, 8.68], "N22": [3.08, 7.4, 5.21], "N23": [2.16, 9.98, 4.39], "N24": [2.19, 0.65, 9.81], "N25": [6.29, 5.25, 1.44], "N26": [8.78, 5.88, 8.66], "N27": [7.44, 10.06, -0.13], "N28": [10.71, 1.06, 9.57], "N29": [4.09, 0.1, 4.29], "N30": [2.78, 10.25, 1.85], "N31": [2.93, 9.82, 6.92], "N32": [2.13, 4.4, 4.07], "N33": [8.01, 3.86, 4.06], "N34": [10.63, 3.36, 5.56], "N35": [4.58, 7.02, 0.16], "N36": [9.26, 3.08, 7.87], "N37": [-0.98, 0.41, 3.71], "N38": [7.49, 3.8, 10.07], "N39": [7.73, 6.61, -0.03], "N40": [6.3, 3.1, 7.65], "O41": [0.54, 2.04, 8.01], "O42": [11.2, 4.92, 7.79], "O43": [0.82, 2.33, 11.0], "O44": [6.53, 8.11, 1.75], "O45": [3.91, 3.89, 6.26], "O46": [6.66, 2.59, 2.12], "O47": [4.42, 1.39, 6.95], "O48": [11.1, 9.52, 8.19], "O49": [9.49, 1.88, 0.83], "O50": [5.96, 2.63, 5.14], "O51": [1.79, 2.24, 2.57], "O52": [4.78, 4.09, 9.86], "O53": [4.21, 9.72, 10.9], "O54": [8.69, 5.34, 6.08], "O55": [2.98, 4.32, 1.33], "O56": [10.85, 6.48, 3.82], "O57": [11.58, 5.56, 1.39], "O58": [7.63, 0.85, 3.7], "O59": [8.05, 1.13, 6.52], "O60": [10.55, 3.53, 2.95], "O61": [0.82, 8.05, 5.99], "O62": [8.17, 8.98, 4.8], "O63": [8.71, 8.35, 9.28], "O64": [10.08, 4.25, 10.18], "O65": [1.64, 4.99, 6.46], "O66": [6.53, 10.06, 6.5], "O67": [4.14, 8.42, 3.0], "O68": [2.09, 8.86, 9.95], "O69": [10.26, 7.17, 10.86], "O70": [8.84, 4.33, 1.4], "O71": [5.84, 1.65, 9.82], "O72": [10.96, 9.1, 3.27], "O73": [1.96, 2.2, 5.59], "O74": [1.64, 7.04, 2.75], "O75": [5.02, 5.92, 3.86], "O76": [0.81, 6.73, 8.41], "O77": [0.7, 11.24, 0.86], "O78": [10.0, 7.54, 6.67], "O79": [10.16, 10.33, -0.39], "O80": [4.31, 3.11, 3.25], "O81": [2.22, 4.58, 9.08], "O82": [7.4, 7.52, 6.89], "O83": [6.23, 10.66, 1.88], "O84": [4.2, 1.37, 1.28], "O85": [5.68, 8.14, 5.05], "O86": [5.38, 10.52, 8.83], "O87": [10.32, 10.22, 5.98], "O88": [8.74, 9.53, 2.18], "O89": [1.95, 6.81, -0.15], "O90": [0.68, 8.61, 1.0], "Si91": [4.51, 7.39, 4.28], "Si92": [2.3, 8.82, 5.71], "Si93": [6.16, 6.86, 0.78], "Si94": [6.97, 8.68, 5.82], "Si95": [10.39, 0.79, 0.0], "Si96": [8.6, 9.83, 9.92], "Si97": [8.82, 6.91, 10.03], "Si98": [7.32, 9.5, 1.47], "Si99": [8.88, 4.2, 9.13], "Si100": [0.72, 1.46, 9.56], "Si101": [10.81, 3.46, 7.26], "Si102": [5.08, 2.83, 6.51], "Si103": [8.71, 6.62, 7.13], "Si104": [3.57, 9.97, 3.29], "Si105": [2.44, 3.81, 5.62], "Si106": [7.65, 4.93, 0.45], "Si107": [1.17, 5.21, 8.08], "Si108": [10.91, 8.87, 6.72], "Si109": [6.04, 3.24, 9.4], "Si110": [2.82, 3.57, 2.73], "O111": [1.19, 0.6, 6.9]}}, "gap_in_hse06_ev": 4.17, "gap_in_r2scan_ev": 3.25, "levels": [{"charges": "+1/0", "above_valence_edge_in_hse06_ev": 0.84, "below_conduction_edge_in_hse06_ev": 3.33, "above_valence_edge_in_r2scan_ev": 0.09}, {"charges": "0/−1", "above_valence_edge_in_hse06_ev": 2.04, "below_conduction_edge_in_hse06_ev": 2.14, "above_valence_edge_in_r2scan_ev": 1.21}, {"charges": "−1/−2", "above_valence_edge_in_hse06_ev": 1.46, "below_conduction_edge_in_hse06_ev": 2.72, "above_valence_edge_in_r2scan_ev": 0.85}, {"charges": "0/−2", "above_valence_edge_in_hse06_ev": 1.75, "below_conduction_edge_in_hse06_ev": 2.43, "above_valence_edge_in_r2scan_ev": 1.03}], "vertical_levels": [{"from_charge": "+1", "to_charge": "0", "above_valence_edge_in_hse06_ev": 2.74, "below_conduction_edge_in_hse06_ev": 1.44}, {"from_charge": "−1", "to_charge": "−2", "above_valence_edge_in_hse06_ev": 3.48, "below_conduction_edge_in_hse06_ev": 0.69}], "u_by_charge_in_hse06_ev": {"0": 1.2, "−1": -0.58}, "states_in_hse06": [{"charge": "+1", "unpaired_electrons": 1, "carriers": "on or beside the defect", "lowest_of_the_charges_tried_at_fermi_levels": "below 0.84 eV", "formation_energy_in_hse06_ev": -2.16, "formation_energy_in_r2scan_ev": -1.57, "correction_included_in_hse06_ev": 0.14, "bonds_of_the_added_O": "N at 1.35, Hf at 2.07, Hf at 2.32 Å", "O_atoms_that_moved_over_1.2_angstrom_and_may_have_moved_the_defect": 2, "new_bonds_between_anions": ["N37–O111 at 1.35 Å"], "atoms_with_most_spin": [{"atom": "N37", "spin": 0.69, "from_the_added_atom_angstrom": 1.4, "bonds": "O at 1.35, Hf at 2.06, Hf at 2.20 Å"}, {"atom": "O111", "spin": 0.22}], "unpaired_electrons_tried_in_either_method": [1, 3], "starts": {"HSE06": 1, "r²SCAN": 24}, "largest_force_ev_per_angstrom": 0.023, "relaxed_positions_of_atoms_that_moved_over_0.15_angstrom": {"Hf2": [8.66, 2.47, 2.61], "Hf4": [0.55, 2.46, 4.28], "Hf5": [-0.66, 7.2, 1.92], "Hf7": [9.54, 0.38, 7.95], "Hf8": [1.03, 9.63, 2.59], "Hf9": [3.27, 8.39, 0.38], "Hf10": [9.11, 10.0, 3.97], "Hf11": [5.67, 11.14, 10.58], "Hf12": [2.71, 0.35, 5.78], "Hf13": [1.25, 6.36, 4.42], "Hf15": [6.32, 0.54, 7.78], "Hf18": [9.65, 5.01, 4.46], "N22": [3.01, 7.17, 5.27], "N23": [2.35, 9.65, 4.34], "N27": [7.42, 10.41, 0.18], "N30": [2.99, 10.01, 1.78], "N34": [10.67, 3.63, 5.6], "N35": [4.65, 6.95, 0.01], "N37": [0.16, 0.46, 3.93], "N40": [6.29, 2.99, 7.52], "O44": [6.34, 8.27, 1.56], "O45": [4.15, 4.0, 6.1], "O46": [6.71, 2.43, 2.24], "O47": [4.33, 1.32, 6.81], "O49": [9.75, 1.98, 0.9], "O50": [5.97, 2.37, 5.03], "O51": [1.92, 2.28, 2.48], "O53": [4.34, 9.62, 10.66], "O54": [8.5, 5.34, 6.12], "O56": [10.68, 6.62, 3.84], "O57": [11.38, 5.8, 1.42], "O58": [8.82, 0.93, 3.79], "O62": [7.98, 8.5, 4.64], "O63": [8.38, 8.48, 9.52], "O66": [6.79, 10.13, 6.26], "O67": [4.38, 8.24, 3.2], "O69": [10.19, 7.23, 10.73], "O72": [10.84, 9.33, 3.32], "O73": [2.17, 2.42, 5.65], "O74": [1.36, 7.42, 2.84], "O75": [5.15, 5.83, 4.05], "O76": [0.94, 6.78, 8.32], "O77": [0.8, 11.1, 0.95], "O78": [10.01, 7.39, 6.65], "O79": [10.07, 10.46, -0.27], "O82": [7.45, 7.64, 7.06], "O83": [7.08, 10.53, 2.81], "O84": [4.35, 1.04, 1.36], "O85": [5.47, 8.02, 5.53], "O86": [5.38, 10.51, 8.63], "O87": [10.07, 10.03, 5.95], "O88": [8.89, 8.86, 2.01], "O90": [0.5, 8.54, 0.9], "Si91": [4.52, 7.24, 4.51], "Si92": [2.33, 8.66, 5.73], "Si96": [8.5, 9.98, 10.1], "Si98": [7.43, 9.45, 1.6], "Si102": [5.07, 2.7, 6.37], "Si104": [3.72, 9.74, 3.3], "Si105": [2.63, 3.99, 5.6], "O111": [0.47, 0.62, 5.23]}}, {"charge": "0", "unpaired_electrons": 0, "carriers": "on or beside the defect", "lowest_of_the_charges_tried_at_fermi_levels": "above 0.84 eV and below 1.75 eV", "formation_energy_in_hse06_ev": -1.31, "formation_energy_in_r2scan_ev": -1.47, "bonds_of_the_added_O": "N at 1.46, Hf at 2.11, Hf at 2.13 Å", "O_atoms_that_moved_over_1.2_angstrom_and_may_have_moved_the_defect": 1, "new_bonds_between_anions": ["N23–O111 at 1.46 Å"], "other_minima": [{"uncorrected_energy_over_this_in_hse06_ev": 1.26, "unpaired_electrons": 2, "carriers": "some trapped elsewhere in the film"}], "unpaired_electrons_tried_in_either_method": [0, 2], "starts": {"HSE06": 3, "r²SCAN": 25}, "largest_force_ev_per_angstrom": 0.04, "relaxed_positions_of_atoms_that_moved_over_0.15_angstrom": {"N23": [2.12, 9.73, 4.32], "N37": [-1.13, 0.41, 3.59], "O73": [2.04, 2.34, 5.65], "O111": [1.28, 0.07, 4.85]}}, {"charge": "−1", "unpaired_electrons": 1, "carriers": "on or beside the defect", "formation_energy_in_hse06_ev": 0.72, "formation_energy_in_r2scan_ev": -0.26, "correction_included_in_hse06_ev": 0.07, "bonds_of_the_added_O": "Hf at 1.96, Hf at 2.05, Hf at 2.25 Å", "O_atoms_that_moved_over_1.2_angstrom_and_may_have_moved_the_defect": 1, "atoms_with_most_spin": [{"atom": "N23", "spin": 0.68, "from_the_added_atom_angstrom": 2.1, "bonds": "Si at 1.72, Si at 1.77, Hf at 2.29 Å"}, {"atom": "O111", "spin": 0.16}, {"atom": "N22", "spin": 0.12, "from_the_added_atom_angstrom": 4.5, "bonds": "Si at 1.69, Si at 1.71, Hf at 2.15 Å"}], "other_minima": [{"uncorrected_energy_over_this_in_hse06_ev": 0.31, "unpaired_electrons": 1}], "unpaired_electrons_tried_in_either_method": [1], "starts": {"HSE06": 2, "r²SCAN": 23}, "largest_force_ev_per_angstrom": 0.032, "relaxed_positions_of_atoms_that_moved_over_0.15_angstrom": {"Hf8": [0.79, 10.08, 2.71], "Hf12": [2.84, 0.42, 5.83], "N22": [3.19, 7.21, 5.3], "N23": [2.31, 9.31, 4.24], "N37": [-1.19, 0.49, 3.62], "O67": [4.26, 8.27, 2.97], "O73": [1.99, 2.37, 5.7], "O75": [5.14, 5.85, 3.92], "Si92": [2.42, 8.63, 5.82], "Si104": [3.68, 9.8, 3.24], "O111": [1.2, 0.28, 4.6]}}, {"charge": "−2", "unpaired_electrons": 0, "lowest_of_the_charges_tried_at_fermi_levels": "above 1.75 eV", "formation_energy_in_hse06_ev": 2.18, "formation_energy_in_r2scan_ev": 0.59, "correction_included_in_hse06_ev": 0.48, "bonds_of_the_added_O": "Hf at 1.95, Hf at 2.07 Å", "other_minima": [{"uncorrected_energy_over_this_in_hse06_ev": 0.42, "unpaired_electrons": 0}], "unpaired_electrons_tried_in_either_method": [0], "starts": {"HSE06": 2, "r²SCAN": 13}, "largest_force_ev_per_angstrom": 0.035, "relaxed_positions_of_atoms_that_moved_over_0.15_angstrom": {"Hf4": [0.21, 1.8, 4.5], "Hf12": [2.61, 0.4, 5.95], "N23": [2.19, 9.79, 4.35], "N29": [3.95, 0.17, 4.31], "N32": [2.3, 4.57, 4.04], "N34": [10.63, 3.52, 5.63], "N37": [-1.09, 0.37, 3.62], "N40": [6.29, 2.89, 7.68], "O41": [0.61, 2.29, 8.17], "O45": [4.07, 3.98, 6.28], "O47": [4.28, 1.34, 6.96], "O59": [8.4, 1.19, 6.31], "O66": [6.68, 10.12, 6.45], "O73": [2.13, 2.43, 5.5], "O87": [10.25, 10.06, 5.96], "Si105": [2.61, 3.97, 5.58], "O111": [0.56, 0.62, 6.01]}}]}